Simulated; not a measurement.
{"formula": "Ba4As2O", "space_group": "Cmce", "property": "Bader charges", "method": {"name": "r²SCAN+rVV10, with Bader's analysis of the density", "program": "our DFT code", "known_error": "In our tests on over 100 crystals, our DFT code's and VASP's mean charges of an element differed by 0.01 e in the median, and by about 0.3 e at most, in perchlorates, where our DFT code's match a calculation with all the electrons."}, "notes": ["A Bader charge is not an oxidation state: in a salt it's usually smaller, and in an alloy it also counts how the atoms share the space.", "Our own script averages the atoms' charges, and gives any maximum of the density on a bond between two like atoms of a non-metal or metalloid to those atoms."], "caution": "The crystal's structure or ground state is in some doubt; see the notes after the results.", "values": {"mean_charges_e": {"Ba": 1.33, "As": -1.91, "O": -1.48}, "mean_basin_volumes_Å3": {"Ba": 28.8, "As": 48.4, "O": 16.0}}, "structure": {"cell": {"a": 7.223, "b": 17.069, "c": 7.389}, "sites": [["Ba", "8e", 0.25, 0.0121, 0.25], ["Ba", "8f", 0, 0.1748, 0.9598], ["As", "8f", 0, 0.1357, 0.5145], ["O", "4a", 0, 0, 0]], "relaxed_in": "r²SCAN+rVV10", "starting_structure": "a calculated one from the Alexandria database"}, "ground_state": {"method": "r²SCAN+rVV10", "program": "our DFT code", "energy_above_hull_meV_per_atom": 0, "magnetic_order": "none"}, "notes_on_the_results": {"notes": ["The remaining notes are on the crystal's structure and ground state.", "At its size, the gap in r²SCAN+rVV10 is typically 20 to 40% too narrow, by our tests, and can be under half the real one."]}, "run_times": {"this_property": ["Our DFT code, r²SCAN+rVV10 single point with Bader charges (14 atoms, 90 k-points): 40 s on 4 vCPUs (AMD EPYC)."]}}